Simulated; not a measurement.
{"formula": "Bi4V2O11", "space_group": "P2_1", "property": "electric field gradients and quadrupole couplings", "method": {"name": "r²SCAN", "program": "dft", "known_error": "In our tests on 74 crystals, 83 quadrupole couplings of various elements lay typically 10% from the measured ones, and within 25% four times in five, though small ones can be far off."}, "notes": ["The gradients are for atoms at rest. Vzz is the tensor's principal value of largest size. A coupling is the size of eQVzz/h, for the isotope's tabulated quadrupole moment Q (Stone, IAEA, INDC(NDS)-0833, 2021, and for Bi arXiv:2503.19488). A site's number counts its element's sites in the structure's order. The gradients are calculated with harder PAW data than usual, which can change the gradients at elements other than Bi by about a tenth.", "Spin–orbit coupling is left out, which can move the gradients at and beside Bi. In our tests it moved some heavy elements' by next to nothing, and Bi's in Bi₂Se₃ by over half."], "caution": "Some of these results are doubtful; see the notes after them.", "structure": {"cell": {"a": 6.972, "b": 9.634, "c": 8.736, "beta": 101.51}, "sites": [["Bi", "2a", 0.0455, 0, 0.3201], ["Bi", "2a", 0.2067, 0.8703, 0.7497], ["Bi", "2a", 0.2935, 0.6402, 0.4564], ["Bi", "2a", 0.4469, 0.6219, 0.0045], ["V", "2a", 0.0514, 0.2229, 0.9678], ["V", "2a", 0.2619, 0.2318, 0.5887], ["O", "2a", 0.0202, 0.273, 0.1505], ["O", "2a", 0.0605, 0.1244, 0.5672], ["O", "2a", 0.1105, 0.3623, 0.8656], ["O", "2a", 0.1613, 0.6547, 0.1288], ["O", "2a", 0.177, 0.4015, 0.5652], ["O", "2a", 0.2318, 0.0977, 0.9918], ["O", "2a", 0.2522, 0.6563, 0.6954], ["O", "2a", 0.2438, 0.8541, 0.4588], ["O", "2a", 0.3731, 0.1904, 0.4407], ["O", "2a", 0.438, 0.8308, 0.9384], ["O", "2a", 0.4313, 0.1835, 0.7509]], "relaxed_in": "r²SCAN", "starting_structure": "a calculated one from the Alexandria database"}, "values": {"sites": {"Bi1": {"Vzz_1e21_V_per_m2": -32.9, "asymmetry": 0.52, "Vzz_axis": "at 42° to its shortest bond (to O)", "isotope": "209Bi", "quadrupole_coupling_size_MHz": 335, "highest_NQR_line_MHz": 54.7}, "Bi2": {"Vzz_1e21_V_per_m2": -61.8, "asymmetry": 0.45, "Vzz_axis": "at 44° to its shortest bond (to O)", "isotope": "209Bi", "quadrupole_coupling_size_MHz": 630, "highest_NQR_line_MHz": 103}, "Bi3": {"Vzz_1e21_V_per_m2": -69.6, "asymmetry": 0.65, "Vzz_axis": "at 31° to its shortest bond (to O)", "isotope": "209Bi", "quadrupole_coupling_size_MHz": 710, "highest_NQR_line_MHz": 114}, "Bi4": {"Vzz_1e21_V_per_m2": -61.2, "asymmetry": 0.38, "Vzz_axis": "at 15° to its shortest bond (to O)", "isotope": "209Bi", "quadrupole_coupling_size_MHz": 624, "highest_NQR_line_MHz": 103}, "V1": {"Vzz_1e21_V_per_m2": 1.19, "asymmetry": 0.88, "isotope": "51V", "quadrupole_coupling_size_MHz": 1.5, "highest_NQR_line_MHz": 0.295}, "V2": {"Vzz_1e21_V_per_m2": -4.57, "asymmetry": 0.15, "isotope": "51V", "quadrupole_coupling_size_MHz": 5.75, "highest_NQR_line_MHz": 1.23}, "O1": {"Vzz_1e21_V_per_m2": 5.2, "asymmetry": 0.3, "isotope": "17O", "quadrupole_coupling_size_MHz": 3.22, "highest_NQR_line_MHz": 0.949}, "O2": {"Vzz_1e21_V_per_m2": -2.85, "asymmetry": 0.79, "isotope": "17O", "quadrupole_coupling_size_MHz": 1.76, "highest_NQR_line_MHz": 0.482}, "O3": {"Vzz_1e21_V_per_m2": 3.98, "asymmetry": 0.19, "isotope": "17O", "quadrupole_coupling_size_MHz": 2.46, "highest_NQR_line_MHz": 0.734}, "O4": {"Vzz_1e21_V_per_m2": -2.49, "asymmetry": 0.67, "isotope": "17O", "quadrupole_coupling_size_MHz": 1.54, "highest_NQR_line_MHz": 0.431}, "O5": {"Vzz_1e21_V_per_m2": 4.64, "asymmetry": 0.48, "isotope": "17O", "quadrupole_coupling_size_MHz": 2.87, "highest_NQR_line_MHz": 0.827}, "O6": {"Vzz_1e21_V_per_m2": 4.05, "asymmetry": 0.1, "isotope": "17O", "quadrupole_coupling_size_MHz": 2.51, "highest_NQR_line_MHz": 0.75}, "O7": {"Vzz_1e21_V_per_m2": -5.1, "asymmetry": 0.71, "isotope": "17O", "quadrupole_coupling_size_MHz": 3.16, "highest_NQR_line_MHz": 0.877}, "O8": {"Vzz_1e21_V_per_m2": 7.43, "asymmetry": 0.66, "isotope": "17O", "quadrupole_coupling_size_MHz": 4.6, "highest_NQR_line_MHz": 1.29}, "O9": {"Vzz_1e21_V_per_m2": 2.35, "asymmetry": 0.87, "isotope": "17O", "quadrupole_coupling_size_MHz": 1.45, "highest_NQR_line_MHz": 0.392}, "O10": {"Vzz_1e21_V_per_m2": 7.3, "asymmetry": 0.82, "isotope": "17O", "quadrupole_coupling_size_MHz": 4.52, "highest_NQR_line_MHz": 1.23}, "O11": {"Vzz_1e21_V_per_m2": 5.15, "asymmetry": 0.12, "isotope": "17O", "quadrupole_coupling_size_MHz": 3.19, "highest_NQR_line_MHz": 0.954}}}, "ground_state": {"method": "r²SCAN", "program": "dft", "energy_above_hull_meV_per_atom": 58, "magnetic_order": "none"}, "notes_on_the_results": {"notes": ["By Löwdin's projections, Bi2's p orbital along the axis of Vzz holds 0.67 electrons, and the two across it 0.50 each on average; Bi3's p orbital along the axis of Vzz holds 0.65 electrons, and the two across it 0.49 each on average; Bi4's p orbital along the axis of Vzz holds 0.61 electrons, and the two across it 0.49 each on average. These counts move charge from anions to cations, so they compare only between sites with like neighbours, and to about 0.03 electron. In our tests an imbalance of under 0.2 electron followed the gradient poorly.", "Where the asymmetry is near 1, Vzz's sign and axis say little.", "The remaining notes are on the crystal's structure and ground state.", "Such an estimate is often off by about 10 meV per atom. The estimate rests on a structure that a learned potential relaxed, and DFT didn't.", "Another structure of this formula, one from the Materials Project in space group P2_1/c, lies 52 meV per atom below the crystal.", "Without spin–orbit coupling, a wide gap in r²SCAN of an oxide of Bi is typically within about 10% of the measured edge of absorption."]}, "run_times": {"this_property": ["r²SCAN single point with electric field gradients (34 atoms, 72 k-points, 800 eV cutoff): 56 s on 16 vCPUs (AMD EPYC).", "r²SCAN single point (34 atoms, 72 k-points): 26 s on 16 vCPUs (AMD EPYC).", "Together these used 22 vCPU-minutes."]}}